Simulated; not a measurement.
{"formula": "LiTi3O6", "space_group": "Cm", "property": "a calculation that gave no result", "of": {"calculation": "magnetocrystalline anisotropy", "settings": {"functional": "r2SCAN", "self-consistent": false}}, "method": {"name": "magnetocrystalline anisotropy, for the crystal as relaxed in r²SCAN+U (U = 1.4 eV on Ti)", "program": "dft"}, "notes": ["The remaining notes are on the crystal's structure and ground state.", "r²SCAN+U can choose the wrong magnetic order, or give one to a crystal that really has none.", "A U can give moments to a compound with one d electron that really has none, as it does the metal SrVO₃, and VO₂, whose ions really pair."], "structure": {"cell": {"a": 14.158, "b": 2.976, "c": 4.959, "beta": 92.81}, "sites": [["Li", "2a", 0, 0, 0], ["Ti", "2a", 0.1338, 0, 0.4153], ["Ti", "2a", 0.4355, 0, 0.469], ["Ti", "2a", 0.7815, 0, 0.9394], ["O", "2a", 0.011, 0, 0.6306], ["O", "2a", 0.2154, 0, 0.1379], ["O", "2a", 0.3552, 0, 0.748], ["O", "2a", 0.5552, 0, 0.2321], ["O", "2a", 0.6858, 0, 0.6237], ["O", "2a", 0.8866, 0, 0.2379]], "relaxed_in": "r²SCAN+U (U = 1.4 eV on Ti)", "starting_structure": "a calculated one from the Materials Project"}, "ground_state": {"method": "r²SCAN+U", "program": "dft", "energy_above_hull_meV_per_atom": 5, "magnetic_order": "antiferromagnetic"}, "notes_on_the_results": {"notes": ["The anisotropy is not settled, since r²SCAN loses the gap that the crystal has in its ground state; and since the spins' response to spin–orbit coupling could not be solved in second variation. The finest k-mesh has 245 points, with a smearing of 0.1 eV.", "The remaining notes are on the crystal's structure and ground state.", "Against the structure on which the magnetic orders were first compared, the lowest one's relaxation shifts atoms by up to 0.06 Å."]}, "run_times": {"this_calculation": ["r²SCAN single point with force-theorem magnetic anisotropy, stopped by an error (20 atoms, 80 k-points, spin-polarised): 2.0 min on 16 vCPUs (Intel Xeon).", "r²SCAN single point, 4 runs (20 atoms, spin-polarised): from 59 s (80 k-points) to 3.9 min (245 k-points) on 16 vCPUs (Intel Xeon), summing to 8.6 min.", "pymatgen, Ewald sums of magnetic dipoles: 1 s on 4 vCPUs (AMD EPYC).", "Together these used 2.8 vCPU-hours."]}}